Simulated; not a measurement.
{"formula": "Bi2MoO6", "space_group": "Pca2_1", "property": "phonon spectrum", "method": {"name": "harmonic phonons by finite displacements in r²SCAN", "program": "The DFT code for the forces and phonopy 4.13 for the interpolation, with our own scripts for the force constants and sums", "known_error": "In our tests of r²SCAN on insulators without moments, the highest optical frequency at Γ, without any longitudinal shift, was typically 1.3% from the measured one (91 crystals) and the entropy at 298 K 1.2% (62), with nine in ten within about 6 and 4%, but one soft polar mode was 30% too low."}, "notes": ["The force constants are from frozen waves at 8 distinct wavevectors, on a superlattice that is at least 11 Å across.", "The LO–TO splitting is from Born charges and ε∞ found by perturbation theory with r²SCAN.", "The sums over the modes are given whether or not the crystal survives to each temperature, and leave out anharmonicity and thermal expansion.", "An instability between the calculated wavevectors could be missed, as could a weak one to a uniform strain.", "The Debye temperature is that of a Debye spectrum with the same mean frequency, and can lie far from the usual one, which rests on the sound waves.", "The dispersion's lines are in the reciprocal axes of the conventional cell, and run from Γ up to the wave that doubles the primitive cell. A point with * is interpolated, which is least sure for the lowest branches, and can make a real mode imaginary. At ζ = 0 the longitudinal modes have their shift for that direction. Only the lowest and the highest modes are listed, and … stands for the rest.", "Wavevectors q are in the reciprocal axes of the conventional cell.", "The vibrations are calculated without spin–orbit coupling, which can shift them with such heavy atoms."], "caution": "The crystal's structure or ground state is in some doubt; see the notes after the results.", "values": {"has_imaginary_modes": false, "highest_frequency_cm-1": 947, "optical_frequencies_at_gamma_cm-1": [37, 37, 50, 54, 63, 66, 67, 67, 68, 69, 73, 77, 81, 81, 82, 84, 88, 94, 95, 100, 101, 102, 103, 126, 130, 130, 138, 140, 149, 151, 155, 157, 158, 186, 190, 192, 196, 207, 210, 216, 218, 224, 229, 252, 253, 254, 255, 262, 277, 280, 281, 284, 286, 294, 299, 300, 300, 304, 306, 320, 321, 328, 333, 344, 345, 352, 364, 364, 378, 390, 391, 393, 398, 402, 405, 406, 407, 414, 419, 436, 441, 442, 445, 493, 512, 522, 532, 544, 585, 614, 619, 691, 692, 693, 719, 719, 730, 730, 777, 808, 810, 845, 857, 947, 947], "frequencies_at_zone_boundary_cm-1": {"q = (0, 1/2, 0)": [24, 25, 26, 27, 34, 34, 59, 62, 65, 67, 67, 68, 71, 75, 80, 81, 82, 83, 85, 88, 94, 95, 102, 103, 111, 120, 129, 130, 135, 135, 148, 149, 154, 154, 155, 157, 190, 191, 193, 197, 207, 210, 215, 218, 225, 229, 253, 253, 255, 258, 265, 266, 277, 282, 286, 287, 297, 298, 302, 304, 305, 309, 318, 328, 329, 334, 337, 341, 357, 363, 378, 388, 390, 393, 400, 402, 404, 405, 409, 412, 420, 420, 438, 442, 442, 445, 514, 517, 538, 541, 582, 588, 614, 619, 692, 692, 719, 719, 730, 730, 777, 777, 810, 810, 857, 857, 947, 947], "q = (1/2, 0, 0)": [44, 44, 49, 49, 54, 54, 60, 60, 73, 73, 74, 74, 81, 81, 84, 84, 89, 89, 97, 97, 103, 103, 109, 109, 117, 117, 121, 121, 132, 132, 137, 137, 142, 142, 154, 154, 189, 189, 195, 195, 208, 208, 222, 222, 248, 248, 254, 254, 257, 257, 266, 266, 291, 291, 302, 302, 308, 308, 315, 315, 319, 319, 330, 330, 337, 337, 343, 343, 367, 367, 374, 374, 379, 379, 388, 388, 409, 409, 411, 411, 453, 453, 453, 453, 459, 459, 492, 492, 522, 522, 526, 526, 635, 635, 661, 661, 699, 699, 706, 706, 806, 806, 825, 825, 913, 913, 916, 916], "q = (0, 0, 1/2)": [46, 46, 52, 52, 53, 53, 59, 59, 68, 68, 79, 79, 90, 90, 91, 91, 94, 94, 103, 103, 114, 114, 117, 117, 122, 122, 129, 129, 138, 138, 143, 143, 149, 149, 158, 158, 181, 181, 181, 181, 204, 204, 209, 209, 209, 209, 218, 218, 244, 244, 267, 267, 277, 277, 301, 301, 306, 306, 336, 336, 344, 344, 351, 351, 361, 361, 367, 367, 373, 373, 380, 380, 392, 392, 394, 394, 412, 412, 421, 421, 424, 424, 428, 428, 450, 450, 484, 484, 507, 507, 529, 529, 648, 648, 659, 659, 708, 708, 712, 712, 786, 786, 787, 787, 916, 916, 917, 917], "q = (1/2, 1/2, 0)": [48, 48, 49, 49, 54, 54, 56, 56, 73, 73, 74, 74, 81, 81, 87, 87, 89, 89, 94, 94, 104, 104, 107, 107, 118, 118, 122, 122, 132, 132, 134, 134, 148, 148, 150, 150, 189, 189, 194, 194, 209, 209, 222, 222, 249, 249, 254, 254, 258, 258, 263, 263, 295, 295, 301, 301, 305, 305, 314, 314, 320, 320, 331, 331, 337, 337, 343, 343, 368, 368, 372, 372, 380, 380, 387, 387, 408, 408, 411, 411, 453, 453, 456, 456, 468, 468, 480, 480, 522, 522, 525, 525, 646, 646, 652, 652, 700, 700, 706, 706, 806, 806, 825, 825, 913, 913, 916, 916], "q = (0, 1/2, 1/2)": [49, 49, 49, 49, 55, 55, 58, 58, 72, 72, 74, 74, 91, 91, 91, 91, 97, 97, 99, 99, 113, 113, 119, 119, 122, 122, 128, 128, 140, 140, 140, 140, 154, 154, 156, 156, 180, 180, 182, 182, 203, 203, 208, 208, 212, 212, 217, 217, 252, 252, 254, 254, 287, 287, 292, 292, 318, 318, 323, 323, 351, 351, 351, 351, 366, 366, 367, 367, 370, 370, 373, 373, 393, 393, 399, 399, 411, 411, 416, 416, 429, 429, 430, 430, 460, 460, 462, 462, 520, 520, 524, 524, 653, 653, 654, 654, 710, 710, 711, 711, 787, 787, 787, 787, 916, 916, 916, 916], "q = (1/2, 1/2, 1/2)": [53, 53, 53, 53, 57, 57, 57, 57, 68, 68, 68, 68, 77, 77, 77, 77, 105, 105, 105, 105, 110, 110, 110, 110, 132, 132, 132, 132, 141, 141, 141, 141, 152, 152, 152, 152, 160, 160, 160, 160, 224, 224, 224, 224, 272, 272, 272, 272, 283, 283, 283, 283, 304, 304, 304, 304, 331, 331, 331, 331, 346, 346, 346, 346, 354, 354, 354, 354, 370, 370, 370, 370, 403, 403, 403, 403, 419, 419, 419, 419, 436, 436, 436, 436, 479, 479, 479, 479, 496, 496, 496, 496, 640, 640, 640, 640, 710, 710, 710, 710, 758, 758, 758, 758, 924, 924, 924, 924], "q = (1/2, 0, 1/2)": [53, 53, 53, 53, 56, 56, 56, 56, 68, 68, 68, 68, 79, 79, 79, 79, 101, 101, 101, 101, 115, 115, 115, 115, 132, 132, 132, 132, 140, 140, 140, 140, 152, 152, 152, 152, 160, 160, 160, 160, 224, 224, 224, 224, 273, 273, 273, 273, 282, 282, 282, 282, 304, 304, 304, 304, 331, 331, 331, 331, 346, 346, 346, 346, 354, 354, 354, 354, 370, 370, 370, 370, 401, 401, 401, 401, 421, 421, 421, 421, 436, 436, 436, 436, 480, 480, 480, 480, 494, 494, 494, 494, 640, 640, 640, 640, 710, 710, 710, 710, 758, 758, 758, 758, 924, 924, 924, 924]}, "dispersion_cm-1": {"(ζ, 0, 0)": {"ζ = 0": [0, 0, 0, 37, 37, 50, 54, 63, 66, 67, 68, 69, 73, 77, 80, 81, 81, 84, "…", 810, 828, 845, 857, 947, 947], "ζ = 1/4*": [36, 36, 42, 45, 47, 49, 51, 60, 64, 72, 74, 77, 78, 79, 79, "…", 840, 855, 870, 940, 942], "ζ = 1/2": [44, 44, 49, 49, 54, 54, 60, 60, 73, 73, 74, 74, 81, 81, 84, 84, 89, 89, 97, 97, 103, 103, 109, 109, 117, 117, 121, 121, 132, 132, "…", 706, 706, 806, 806, 825, 825, 913, 913, 916, 916]}, "(0, ζ, 0)": {"ζ = 0": [0, 0, 0, 37, 37, 50, 54, 66, 67, 67, 68, 69, 73, 76, 77, 81, 81, "…", 810, 810, 857, 857, 947, 947], "ζ = 1/4*": [13, 14, 17, 34, 34, 46, 56, 64, 65, 67, 68, 69, 72, 75, 79, "…", 810, 810, 857, 857, 947, 947], "ζ = 1/2": [24, 25, 26, 27, 34, 34, 59, 62, 65, 67, 67, 68, 71, 75, 80, "…", 777, 777, 810, 810, 857, 857, 947, 947]}, "(0, 0, ζ)": {"ζ = 0": [0, 0, 0, 37, 37, 50, 54, 63, 66, 67, 68, 69, 69, 77, 81, 81, 81, "…", 835, 845, 868, 947, 947], "ζ = 1/4*": [30, 35, 45, 46, 49, 51, 56, 60, 66, 68, 71, 73, 79, 83, 86, "…", 828, 868, 881, 940, 940], "ζ = 1/2": [46, 46, 52, 52, 53, 53, 59, 59, 68, 68, 79, 79, 90, 90, 91, 91, 94, 94, 103, 103, 114, 114, 117, 117, 122, 122, 129, 129, 138, 138, "…", 712, 712, 786, 786, 787, 787, 916, 916, 917, 917]}}, "density_of_states": {"bin_width_cm-1": 50, "percent_of_modes": [3, 15, 13, 6, 6, 8, 10, 9, 8, 3, 4, 0, 2, 2, 3, 2, 1, 1, 3]}, "mean_frequency_cm-1": 324, "mean_frequency_by_element_cm-1": {"Bi": 100, "Mo": 284, "O": 405}, "debye_temperature_of_the_mean_frequency_K": 621, "widest_gap_cm-1": 26, "branch_groups": [{"branches": 92, "range_cm-1": [0, 588], "kinetic_energy_percent": {"O": 63, "Bi": 26, "Mo": 11}}, {"branches": 16, "range_cm-1": [614, 947], "kinetic_energy_percent": {"O": 88, "Mo": 12}}], "zero_point_energy_meV_per_atom": 60.2, "vibrational_free_energy_meV_per_atom": {"50 K": 60, "100 K": 57, "200 K": 44, "298 K": 23, "600 K": -79, "1000 K": -270}, "vibrational_entropy_J_per_K_mol_atoms": {"50 K": 2.9, "100 K": 7.9, "200 K": 17.0, "298 K": 24.2, "600 K": 39.5, "1000 K": 51.6}, "isochoric_heat_capacity_J_per_K_mol_atoms": {"50 K": 4.9, "100 K": 9.9, "200 K": 16.4, "298 K": 19.7, "600 K": 23.3, "1000 K": 24.3}, "isochoric_specific_heat_at_298_K_J_per_g_K": 0.291, "mean_on_site_force_constant_N_per_m": {"Bi": 180, "Mo": 746, "O": 198}, "rms_displacement_along_one_axis_at_298_K_Å": {"Bi": 0.086, "Mo": 0.069, "O": 0.102}, "rms_displacement_along_one_axis_at_0_K_Å": {"Bi": 0.032, "Mo": 0.033, "O": 0.061}, "rms_displacement_by_axis_at_298_K_Å": {"Bi": {"a": 0.084, "b": 0.085, "c": 0.09}, "Mo": {"a": 0.071, "b": 0.066, "c": 0.069}, "O": {"a": 0.105, "b": 0.102, "c": 0.099}}}, "measured": ["Measured: highest zone-centre phonon 853 cm⁻¹ (gamma, powder, Raman)."], "structure": {"cell": {"a": 5.54, "b": 16.318, "c": 5.551}, "sites": [["Bi", "4a", 0.0256, 0.0772, 0.0126], ["Bi", "4a", 0.0234, 0.5771, 0.5], ["Mo", "4a", 0.0073, 0.7496, 0.9806], ["O", "4a", 0.0723, 0.6431, 0.8836], ["O", "4a", 0.0816, 0.1445, 0.4004], ["O", "4a", 0.1973, 0.272, 0.7145], ["O", "4a", 0.2228, 0.7713, 0.6375], ["O", "4a", 0.2352, -0.0003, 0.7257], ["O", "4a", 0.2356, 0.4997, 0.211]], "relaxed_in": "r²SCAN", "starting_structure": "a measured one from the Crystallography Open Database"}, "ground_state": {"method": "r²SCAN", "program": "dft", "energy_above_hull_meV_per_atom": 0, "magnetic_order": "none"}, "notes_on_the_results": {"notes": ["The optical frequencies at Γ are without the shift of the longitudinal modes, which takes none above the highest.", "The zone's boundary is listed only where a wave doubles the cell. The softest mode there has 75% of its kinetic energy on Bi, 13% on O and 12% on Mo, and moves the atoms mostly along c. Bi moves furthest.", "The remaining notes are on the crystal's structure and ground state.", "Only estimates put some other structures of this formula higher, so one may still be lower. They rest partly on a stored DFT result in the DFT code's r²SCAN+rVV10, shifted by a fit to the scale of the DFT code's r²SCAN, and partly on a structure that a learned potential relaxed, and DFT didn't.", "Without spin–orbit coupling, a wide gap in r²SCAN of an oxide of Bi is typically within about 10% of the measured edge of absorption."]}, "run_times": {"this_property": ["r²SCAN single point, 247 runs: from 28 s (36 atoms, 64 k-points) to 4.1 min (72 atoms, 32 k-points) on 16 vCPUs, summing to 7.1 h.", "r²SCAN DFPT permittivity and Born charges with their ground state (36 atoms, 32 k-points, further k-points of its own for the field's response): 62 s on 16 vCPUs (AMD EPYC).", "phonopy, phonon spectrum and thermal properties from given force constants (36 atoms): 8 s on 4 vCPUs (AMD EPYC).", "phonopy, phonon density of states from given force constants (36 atoms): 4 s on 4 vCPUs (AMD EPYC).", "phonopy, phonon dispersion from given force constants (36 atoms): 3 s on 4 vCPUs (AMD EPYC).", "Together these used 115 vCPU-hours."]}}